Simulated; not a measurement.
{"formula": "SrTaO3", "space_group": "Pnma", "property": "Seebeck coefficient against doping and temperature", "of": {"carriers": "holes"}, "method": {"name": "Boltzmann equation at a constant relaxation time, on r²SCAN's bands with spin–orbit coupling", "program": "The DFT code and BoltzTraP2 26.3.1", "known_error": "In our tests on six undoped semimetals at 300 K, it had the wrong sign in four, and missed the measured coefficients by 9 to 177 μV/K. In later tests with the DFT code on ScAs and WSi₂, whose bands overlap by over 1 eV, it had the right signs, and missed their small coefficients by up to 7 μV/K. Our only test on a doped crystal whose bands overlap by over 0.1 eV in r²SCAN was Cu₃SbSe₄, which is really a semiconductor, and there it missed measured coefficients by up to 340 μV/K."}, "notes": ["Each mass is that of one parabolic band with as many holes and the same conductivity or Seebeck coefficient. Those are of the holes alone, and count the undoped crystal's own among them. The Seebeck mass is null where no such band was found.", "The values without an axis are for grains of all orientations side by side.", "While one sign of carrier conducts, the coefficient depends on how the relaxation time changes with energy, and not on its length. The second set of values has scattering in proportion to the density of states, which in doped crystals missed measurements by more, nearly always falling short, and sometimes had the wrong sign. Among undoped semimetals it had the measured sign in CoSi, NbP, NbAs, TaAs and ScAs, but on r²SCAN's bands not in Fe₂VAl.", "Doping only moves the Fermi level in the static crystal's bands, which is crude at 10²¹ per cm³. Phonon drag and polarons are left out, and whether the crystal can be so doped or so heated isn't calculated."], "caution": "Some of these results are doubtful; see the notes after them.", "values": {"seebeck_coefficient_microvolt_per_K": null}, "structure": {"cell": {"a": 5.68, "b": 8.082, "c": 5.686}, "sites": [["Sr", "4c", 0.005, 0.25, 0.4997], ["Ta", "4a", 0, 0, 0], ["O", "4c", 0.4988, 0.25, 0.4864], ["O", "8d", 0.2256, 0.5068, 0.2743]], "relaxed_in": "r²SCAN", "starting_structure": "a calculated one from the Open Quantum Materials Database"}, "ground_state": {"method": "r²SCAN", "program": "dft", "energy_above_hull_meV_per_atom": 72, "magnetic_order": "none"}, "notes_on_the_results": {"notes": ["The interpolation misses further points by about 25 meV, which is more than our check allows. So the figures are only a guide, and aren't counted as this crystal's values.", "The undoped crystal's own electrons and holes change the coefficient by 10 μV/K or more up to 10²¹ per cm³ at 300 K, up to 10²¹ at 600 K and up to 10²¹ at 900 K, and the second set's often at heavier doping and lower temperature too. Those values, of which some even have their sign reversed, hang on the overlap, and on giving electrons and holes the same relaxation time. r²SCAN can close a real gap.", "The bands have an overlap of 1.73 eV, against an overlap of 2.00 eV without spin–orbit coupling. A narrow gap or an overlap can change much with the method, and these results with it.", "Within 0.3 eV of their top, the valence bands have maxima at the zone-boundary point k = (0.5, 0.5, 0) (one valley, shared by 2 bands), at the zone-boundary point k = (0, 0.5, 0.5) (one valley, shared by 2 bands, 0.01 eV lower) and at a point near k = (0.42, 0.42, 0.18) (8 valleys, 0.19 eV lower). Here k is in the reciprocal axes of the conventional cell. Valleys with a barrier of under 15 meV between them count as one.", "BoltzTraP2 interpolated the bands from 724 k-points that symmetry leaves distinct, and misses further points in and around the overlap by about 25 meV.", "If the real crystal has a gap, even HSE06 may leave it too narrow or closed, since the structure was relaxed without one, which can move the bonds that set it.", "The undoped values hang on the overlap, and the coefficient above all on the assumption that electrons and holes have the same relaxation time.", "The highest power factor is sought among the dopings of 10¹⁷ to 10²¹ per cm³ that give the coefficient the carriers' own sign, and leave the Fermi level within 0.5 eV of the overlap. At 300 and 600 K it is still rising at one of those limits. At 900 K there is no such doping. At 300 and 600 K its coefficient is under 100 μV/K in size, so the carriers' own conduction of heat would leave a poor thermoelectric."]}, "run_times": {"this_property": ["r²SCAN+SOC single point with band energies, 6 runs (20 atoms, 200 k-points): from 55 s (bands at 36 k-points) to 2.3 min (bands at 207 k-points) on 16 vCPUs, summing to 9.1 min.", "BoltzTraP2, band interpolation and Boltzmann transport (20 atoms, 12 bands, 724 irreducible k-points): 17 s on 4 vCPUs (AMD EPYC).", "BoltzTraP2, band interpolation and search for valleys (20 atoms, 12 bands, 724 irreducible k-points): 13 s on 4 vCPUs (AMD EPYC).", "Together these used 2.5 vCPU-hours."]}}